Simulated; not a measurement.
{"formula": "Cu2Sc2O5", "space_group": "Pna2_1", "property": "surface energy and band edges", "of": {"face": "(1 1 0)", "termination": "CuO, with half a plane of Sc2O2 at 0.37 Å and ScO3 at 0.90 Å beneath it as cut"}, "method": {"name": "r²SCAN on a slab", "program": "dft", "known_error": "Magnets with a gap are untested, and on ten faces of other crystals ionisation energies were on average 0.8 eV too low in r²SCAN and 0.4 eV off in HSE06, and up to 1.7 and 1.1 too low."}, "notes": ["The slab was started in the crystal's magnetic order, and no other was tried at the face.", "The band edges are the crystal's own, and leave out the face's states in the gap.", "The moments are sizes, for each element's outermost atoms, however deep those lie. Each is within a sphere whose radius is about 0.4 of its atom's shortest bond, so a change in that bond at the face changes the value by that alone.", "The cut isn't flat, but goes round some atoms.", "The slab's atoms weren't shaken in DFT, so any distortion that orders the orbitals at the face may have been missed. In our tests with a U on six faces whose ions have a choice of orbitals, shaking lowered two surface energies, by 12 and 23%.", "The slab is bare and stoichiometric. A learned potential (PET-OMat) chose its cut and starting positions, from which r²SCAN relaxed it, with its middle held. A reconstruction may have been missed.", "The remaining notes are on the crystal's structure and ground state.", "r²SCAN can choose the wrong magnetic order, or give one to a crystal that really has none."], "caution": "The crystal's structure or ground state is in some doubt; see the notes after the results.", "values": {"surface_energy_J_per_m2": 1.18, "ionisation_energy_eV": 4.77, "electron_affinity_eV": 3.42, "gap_at_face_eV": 0.75, "filled_surface_states_above_valence_top_eV": 0.36, "empty_surface_states_below_conduction_bottom_eV": 0.25, "tensile_surface_stress_averaged_over_directions_N_per_m": 0.6, "outer_atoms_move_out_from_slab_middle_A": {"Cu": -0.35, "O": -0.12}, "moment_within_spheres_of_topmost_atoms_μB": {"Cu": 0.62}, "their_moment_within_spheres_in_the_crystal_μB": {"Cu": 0.64}}, "structure": {"cell": {"a": 10.438, "b": 3.217, "c": 12.016}, "sites": [["Cu", "4a", 0.0095, 0.1559, 0], ["Cu", "4a", 0.2398, 0.3513, 0.1098], ["Sc", "4a", 0.0397, 0.2828, 0.7202], ["Sc", "4a", 0.2105, 0.2831, 0.3901], ["O", "4a", 0.0682, 0.2161, 0.1546], ["O", "4a", 0.0799, 0.7736, 0.3574], ["O", "4a", 0.1247, 0.2101, 0.5549], ["O", "4a", 0.1703, 0.7855, 0.7523], ["O", "4a", 0.1812, 0.2895, 0.9549]], "relaxed_in": "r²SCAN", "starting_structure": "a measured one from the Crystallography Open Database", "slab": {"atoms": 216, "thickness_A": 18.4, "surface_cell": {"a": 10.92, "b": 12.02, "gamma": 90.0}}}, "ground_state": {"method": "r²SCAN", "program": "dft", "energy_above_hull_meV_per_atom": 40, "magnetic_order": "antiferromagnetic"}, "notes_on_the_results": {"notes": ["A calculation of the band edges in HSE06 failed.", "The cut breaks 12.2 Sc–O (2.10 to 2.15 Å) and 1.5 Cu–O (1.94 Å) bonds per nm², besides 4.6 Cu–O (2.56 to 2.59 Å) contacts, for the two new faces together.", "The remaining notes are on the crystal's structure and ground state.", "Without a U, the gap in r²SCAN of a compound with moments on an open d shell can be several times too narrow."]}, "run_times": {"this_property": ["The learned potential PET-OMat, first guess at the structure, which DFT may not use (36 atoms): 25 s on 4 vCPUs (Intel Xeon).", "The learned potential PET-OMat, screening and relaxations of candidate slabs, 5 runs: from 13 s (at most 96 atoms) to 5.0 min (at most 200 atoms, 8 faces) on 16 vCPUs, summing to 16 min.", "r²SCAN relaxation in a fixed cell, 5 runs (spin-polarised, cell with vacuum): from 49 s (36 atoms, 10 k-points, 6 steps) to 7.3 min (144 atoms, 12 k-points, 5 steps) on 16 vCPUs (AMD EPYC), summing to 17 min.", "r²SCAN relaxation in a fixed cell (216 atoms, 6 k-points, spin-polarised, cell with vacuum, 5 steps): 8.2 min on 32 vCPUs (AMD EPYC).", "r²SCAN single point, 14 runs (spin-polarised): from 28 s (36 atoms, 10 k-points, cell with vacuum) to 13 min (216 atoms, 9 k-points, cell with vacuum) on 16 vCPUs (AMD EPYC), summing to 43 min.", "r²SCAN single point with band energies, 4 runs (spin-polarised): from 21 s (36 atoms, 24 k-points, bands at 1 k-point) to 27 min (216 atoms, 9 k-points, bands at 14 k-points, cell with vacuum) on 16 vCPUs (AMD EPYC), summing to 41 min.", "HSE06 single point with band energies (36 atoms, 24 k-points, bands at 4 k-points, spin-polarised): 2.3 min on 32 vCPUs (AMD EPYC).", "HSE06 single point, out of memory (144 atoms, 4 k-points, spin-polarised, cell with vacuum): 2.0 min on 16 vCPUs (AMD EPYC).", "HSE06 single point (72 atoms, 6 k-points, spin-polarised, cell with vacuum): 76 min on 32 vCPUs (AMD EPYC).", "HSE06 single point (36 atoms, 10 k-points, spin-polarised, cell with vacuum): 35 min on 16 vCPUs (AMD EPYC).", "Together these used 87 vCPU-hours.", "These runs were for 3 cuts of its faces together."]}}